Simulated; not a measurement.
{"formula": "MgTiPd2Al2", "space_group": "P-3m1", "property": "magnetic ground state among collinear orders", "method": {"name": "r²SCAN", "program": "dft", "known_error": "On metals with no moment on V to Ni or in an f shell in our tests, it told rightly whether a magnet has a net moment or is an antiferromagnet in 4 of 7, gave moments to 7 of 18 that have no magnetic order, and made weak magnets' moments several times too large. Its competing phases and elements may have used any of our builds. Put on one zero, their energies agreed within 0.13 meV per atom in nine of ten, but about one magnetic run in fifty ended in another state."}, "notes": ["The moments are spins alone, and a site's is that within a sphere whose radius is about 0.4 of its atom's shortest bond."], "caution": "Some of these results are doubtful; see the notes after them.", "structure": {"cell": {"a": 4.374, "c": 5.759}, "sites": [["Mg", "1a", 0, 0, 0], ["Ti", "1b", 0, 0, 0.5], ["Pd", "2d", "1/3", "2/3", 0.2551], ["Al", "2d", "1/3", "2/3", 0.7339]], "relaxed_in": "r²SCAN", "starting_structure": "a calculated one from the Alexandria database"}, "values": {"magnetic_order": "antiferromagnetic", "kind_of_order_is_decided_in_this_method": false, "net_moment_μB_per_formula_unit": 0.0, "site_moments_μB": {"Ti": [0.37, -0.37]}, "list_of_orders": [{"order": "the ground state's order (spins opposed in 2/3 of the Ti–Ti pairs at 4.37 Å)", "energy_meV_per_magnetic_atom": -2.7}, {"order": "no moments", "energy_meV_per_magnetic_atom": 0}]}, "ground_state": {"method": "r²SCAN", "program": "dft", "energy_above_hull_meV_per_atom": 96}, "notes_on_the_results": {"notes": ["By their coarse meshes of k-points, the list's energies can be several meV off.", "The magnetic order is undecided, since the lowest states are too close to rank with confidence. The values are for one of them. Spins are opposed in 2/3 of the Ti–Ti pairs at 4.37 Å and in none at 5.76 Å. The spins form alternating (100) layers, 3.8 Å apart. Only some starts reach its moments, and DFT often gives such a metal moments that the real one lacks, so this one's may not be real.", "This is the lowest state found from seven collinear starts. The list's distances and energies, per Ti, are from rougher runs with fewer k-points, on the structure relaxed from parallel spins. With the two compared states relaxed and with the full k-points, this state lies 2.0 meV per Ti below the state without moments."]}}